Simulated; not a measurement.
{"formula": "PdAlSi", "space_group": "F-43m", "property": "plasma frequency and Fermi velocity", "method": {"name": "r²SCAN", "program": "The DFT code and BoltzTraP2 26.3.1", "known_error": "In our tests on 28 metals, its plasma frequencies missed the measured ones by 13% in the median and were mostly too high, most of all in the magnets Fe and FeSn, at 1.7 and 2.6 times the measured."}, "notes": ["BoltzTraP2 interpolated the bands from 145 irreducible k-points. The sums over the Fermi surface are at 300 K, without spin–orbit coupling. The plasma frequency is Drude's, unscreened. All electrons are taken to have one mean free path λ, which isn't calculated. Correlations that make electrons heavier are left out."], "values": {"plasma_frequency_eV": 7.49, "rms_fermi_velocity_1e5_m_per_s": 10.4, "resistivity_times_mean_free_path_1e-16_ohm_m2": 9.62}, "structure": {"cell": {"a": 5.787}, "sites": [["Pd", "4a", 0, 0, 0], ["Al", "4c", 0.25, 0.25, 0.25], ["Si", "4d", 0.75, 0.75, 0.75]], "relaxed_in": "r²SCAN", "starting_structure": "a calculated one from the Alexandria database"}, "ground_state": {"method": "r²SCAN", "program": "dft", "energy_above_hull_meV_per_atom": 120, "magnetic_order": "none"}, "notes_on_the_results": {"notes": ["On their own k-mesh, these sums have 0.32 states per eV and atom at the Fermi level."]}, "run_times": {"this_property": ["r²SCAN single point with band energies, 3 runs (3 atoms, 1,024 k-points): from 10 s (bands at 56 k-points) to 16 s (bands at 320 k-points) on 4 vCPUs (Intel Xeon), summing to 39 s.", "BoltzTraP2, band interpolation and Boltzmann transport, 2 runs (3 atoms, 3 bands): 6 s (145 irreducible k-points) and 7 s (56 irreducible k-points) on 4 vCPUs (AMD EPYC).", "Together these used 3.5 vCPU-minutes."]}}